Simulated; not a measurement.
{"formula": "Zn4Se3S", "space_group": "R3m", "property": "surface energy and band edges", "of": {"face": "(1 0 -1 10)", "terminations": ["Se, with Se at 0.08 Å and Zn at 0.29 Å beneath it as cut", "Zn, with Zn at 0.09 Å and SeS at 0.39 Å beneath it as cut"]}, "method": {"name": "r²SCAN on a slab", "program": "dft"}, "notes": ["The cut breaks 5.9 Zn–Se (2.44 to 2.45 Å) and 2.9 Zn–S (2.33 to 2.39 Å) bonds per nm², for the two new faces together.", "The slab's two sides differ, so its energy and stress are their means, and any pair of numbers is in the order of the terminations.", "The slab is bare and stoichiometric. A learned potential (PET-OMat) chose its cut.", "The remaining notes are on the crystal's structure and ground state.", "The gap in r²SCAN is typically 20 to 30% too narrow, by our tests."], "caution": "Some of these results are doubtful; see the notes after them.", "values": {"mean_surface_energy_J_per_m2": null, "ionisation_energy_eV": null, "electron_affinity_eV": null}, "structure": {"cell": {"a": 3.957, "c": 38.791}, "sites": [["Zn", "3a", 0, 0, 0], ["Zn", "3a", 0, 0, 0.2482], ["Zn", "3a", 0, 0, 0.4966], ["Zn", "3a", 0, 0, 0.7448], ["Se", "3a", 0, 0, 0.3114], ["Se", "3a", 0, 0, 0.5598], ["Se", "3a", 0, 0, 0.8081], ["S", "3a", 0, 0, 0.0602]], "relaxed_in": "r²SCAN", "starting_structure": "a calculated one from the Alexandria database", "slab": {"atoms": 48, "thickness_A": 15.4, "surface_cell": {"a": 3.96, "b": 17.25, "gamma": 90.0}}}, "ground_state": {"method": "r²SCAN", "program": "dft", "energy_above_hull_meV_per_atom": 9, "magnetic_order": "none"}, "notes_on_the_results": {"notes": ["As cut, the slab seems to have an electric field inside, from a polar cut or from charge that passes between its sides, and it wasn't relaxed. Another termination of this face needn't have one. Such a field tilts a slab's levels, and makes its energy depend on its thickness. So its figures are unreliable, and none is given as a value."], "on_the_method": {"known_error": "None applies, since it gives no value."}}, "run_times": {"this_property": ["The learned potential PET-OMat, first guess at the structure, which DFT may not use (8 atoms): 10 s on 4 vCPUs (AMD EPYC).", "The learned potential PET-OMat, screening and relaxations of candidate slabs, 4 runs (at most 128 atoms): from 51 s (1 face) to 3.1 min (13 faces) on 16 vCPUs, summing to 6.3 min.", "r²SCAN relaxation in a fixed cell, 4 runs (cell with vacuum): from 54 s (48 atoms, 6 k-points, 4 steps) to 79 s (72 atoms, 6 k-points, 5 steps) on 16 vCPUs, summing to 4.2 min.", "r²SCAN single point, 7 runs: from 8 s (8 atoms, 78 k-points) to 3.8 min (48 atoms, 6 k-points, cell with vacuum) on 4 vCPUs, summing to 8.5 min.", "r²SCAN single point, 14 runs: from 24 s (48 atoms, 4 k-points, cell with vacuum) to 6.2 min (72 atoms, 40 k-points, cell with vacuum) on 16 vCPUs (AMD EPYC), summing to 28 min.", "r²SCAN single point with band energies, 2 runs (72 atoms, 6 k-points, cell with vacuum): 2.5 min (bands at 15 k-points) and 2.9 min (bands at 17 k-points) on 16 vCPUs (AMD EPYC).", "r²SCAN single point with band energies, 2 runs (8 atoms, bands at 1 k-point): 7 s (49 k-points) and 9 s (64 k-points) on 4 vCPUs (AMD EPYC).", "HSE06 single point (8 atoms, 64 k-points): 41 s on 16 vCPUs (Intel Xeon).", "HSE06 single point, 2 runs (48 atoms, cell with vacuum): 6.9 min (2 k-points) and 37 min (4 k-points) on 16 vCPUs (AMD EPYC).", "Together these used 24 vCPU-hours.", "These runs were for 6 cuts of its faces together."]}}